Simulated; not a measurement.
{"formula": "K3Bi3ZrS8", "space_group": "R-3m", "property": "relaxed structure and formation energy", "method": {"name": "r²SCAN+rVV10", "program": "dft"}, "notes": ["A learned potential took the relaxation's first steps, and DFT finished it. No distortion of lower symmetry was looked for, except any that an order of spins or orbitals brings, so the crystal may be unstable against one.", "The values with spin–orbit coupling rest on a further run, with no atom moved. All the others leave it out. In our tests on four compounds of Pb, formation energies lay 0.12 eV per atom below measured enthalpies on average without the coupling, and 0.03 below with it.", "The hull is built from a list of measured and predicted phases of these elements, in the same method. Most of those were relaxed by a learned potential and then loosely by DFT, which in a few left the potential's cell as it was.", "In our tests the cohesive energies of 22 transition metals missed by 0.4 eV per atom on average, and a compound carries its elements' errors in proportion.", "Without spin–orbit coupling, which lowers free atoms of Tl, Pb, Bi and Po, the cohesive energy is too high.", "A label such as S1 counts that element's sites, in the structure's order.", "Our list of phases has no other structure of this formula, so none was compared.", "Without spin–orbit coupling, the gap in r²SCAN+rVV10 of a compound of Pb, Bi or Po can be far wider than the real one, as it is in PbTe and Bi₂Te₃.", "With spin–orbit coupling a gap in r²SCAN+rVV10 is usually too narrow, so it needn't be nearer the real one than the gap without."], "structure": {"cell": {"a": 8.024, "c": 22.3}, "sites": [["K", "9d", 0.5, 0, 0.5], ["Bi", "9e", 0.5, 0, 0], ["Zr", "3a", 0, 0, 0], ["S", "6c", 0, 0, 0.2616], ["S", "18h", 0.1547, 0.8453, 0.0659]], "relaxed_in": "r²SCAN+rVV10", "before_relaxation": {"source": "a calculated one from the Alexandria database", "space_group": "R-3m", "cell": {"a": 8.109, "c": 22.691}, "sites": [["K", "9d", 0.5, 0, 0.5], ["Bi", "9e", 0.5, 0, 0], ["Zr", "3a", 0, 0, 0], ["S", "6c", 0, 0, 0.2625], ["S", "18h", 0.1544, 0.8456, 0.0649]]}}, "values": {"formation_energy_eV_per_atom": -1.125, "energy_above_hull_meV_per_atom": 2, "cohesive_energy_eV_per_atom": 3.86, "band_gap_eV": 2.19, "gap_is_direct": false, "least_direct_gap_eV": 2.37, "density_g_per_cm3": 4.37, "volume_Å3_per_atom": 27.63, "magnetic_order": "none", "formation_energy_with_spin_orbit_eV_per_atom": -1.053, "band_gap_with_spin_orbit_eV": 1.61, "least_direct_gap_with_spin_orbit_eV": 1.89, "dimensions_of_bonding": 3, "is_polar": false, "nearest_neighbours_Å": {"Zr–S": 2.6, "Bi–S": 2.82, "K–S": 3.14}, "neighbours": {"K": "6 S (2 at 3.14 and 4 at 3.17 Å) [KS₆ octahedron, angles 72 to 108°]", "Bi": "6 S at 2.82 Å [BiS₆ octahedron, angles 81 to 99°]", "Zr": "6 S at 2.60 Å [ZrS₆ octahedron]", "S1": "3 Bi at 2.82 Å and 3 K at 3.14 Å", "S2": "1 Zr at 2.60 Å, 2 Bi at 2.82 Å and 2 K at 3.17 Å"}, "lowest_mixture_of_other_formulas": [{"formula": "KBiS2", "space_group": "R-3m", "share_of_atoms": 0.533, "formation_energy_eV_per_atom": -0.952, "structure_is_from": "the Materials Project"}, {"formula": "KBiZrS4", "space_group": "P-1", "share_of_atoms": 0.467, "formation_energy_eV_per_atom": -1.328, "structure_is_from": "our own calculations"}], "energy_above_that_mixture_meV_per_atom": 2}, "notes_on_the_results": {"notes": ["Through its 6 S, Bi shares edges with 4 Bi and 2 Zr. Through its 6 S, Zr shares edges with 6 Bi. That count leaves out K.", "The formation energy is relative to bcc K, rhombohedral Bi, ω-Zr (lower in r²SCAN+rVV10 than its usual form) and orthorhombic S₈.", "The relaxed crystal is itself among the listed phases, one from Alexandria.", "No moments survive from a start with parallel spins.", "The band gap is indirect, from the zone-boundary point k = (0.5, 0, 0.5) to the zone-boundary point k = (0, 0, 1.5). The least direct gap lies at the zone-boundary point k = (0.5, 0, 0.5). Here k is in the reciprocal axes of the conventional cell."], "on_the_method": {"known_error": "On compounds with a large volume per atom in our tests, it missed measured formation enthalpies by 0.06 eV per atom and volumes by 1.7% on average. Its competing phases and elements may have used any of our builds. Put on one zero, their energies agreed within 0.13 meV per atom in nine of ten, but about one magnetic run in fifty ended in another state."}}, "run_times": {"relaxation_and_ground_state": ["The learned potential PET-MAD, first guess at the structure, which DFT may not use (15 atoms): 12 s on 4 vCPUs (AMD EPYC).", "r²SCAN+rVV10 single point, 3 runs (15 atoms): from 6 s (16 k-points) to 17 s (25 k-points, spin-polarised) on 4 vCPUs (Intel Xeon), summing to 38 s.", "r²SCAN+rVV10 relaxation (15 atoms, 25 k-points, 6 steps): 9 s on 16 vCPUs (Intel Xeon).", "r²SCAN+rVV10 single point with band energies, 2 runs (15 atoms, 25 k-points): 7 s (bands at 27 k-points) and 18 s (bands at 36 k-points) on 16 vCPUs (Intel Xeon).", "r²SCAN+rVV10 single point with band energies (15 atoms, 25 k-points, bands at 15 k-points): 13 s on 4 vCPUs (Intel Xeon).", "r²SCAN+rVV10+SOC single point with band energies, 2 runs (15 atoms, 16 k-points): 17 s (bands at 8 k-points) and 17 s (with a search for the band edges over many further k-points) on 16 vCPUs (Intel Xeon).", "Together these used 22 vCPU-minutes."]}}